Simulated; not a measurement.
{"material": "amorphous Si₀.₆La₀.₄O₁.₈ on monolayer MoS₂", "family": "amorphous insulators on monolayer channels", "design": {"channel": "MoS2", "host": "Si", "guest": "La", "share": 0.4, "nitrogen": 0}, "what": "one periodic stack of amorphous Si₀.₆La₀.₄O₁.₈ and monolayer MoS₂, with two interfaces", "formula": "La16Mo12H8O76S24Si24", "method": "A stack is periodic, with one perfect trigonal prismatic sheet of 12 formula units between the two faces of a film of the insulator. The film was melted and quenched alone by the learned potential PET-MAD, with every mass set to 25 u, and four hydrogens on each face, which extra anions balance (two H₂O in an oxide). Restraints kept it within 21 Å, the anions apart, and each hydrogen on an anion near its face. That potential, with D3's dispersion, laid the sheet on the film and set the stack's height. Then r²SCAN+rVV10 relaxed its atoms for up to about eight steps at Γ, and r²SCAN at one other k-point lined up the sheet and the film's middle by the potentials at their atoms. The insulator's edges are medians over 6 cells of the glass alone, which PET-MAD quenched and r²SCAN relaxed. They are from PBE0 with 1/ε∞ of exact exchange, in one snapshot of PET-MAD's zero-point and 300 K vibrations. The sheet is cut from the 2H crystal, as r²SCAN+rVV10 relaxes that. Its edges are the free sheet's in HSE06, each moved as spin–orbit coupling moves r²SCAN's. The code is our DFT code, but for the crystal, the spin–orbit shifts and the glass's ε∞, which are VASP's.", "check_against_measurements": {"summary": "This method failed its check, against 20 barriers for holes by photoemission on MoS₂ and WS₂ of one or more layers. A change of insulator was 1.31 eV off (root mean square), where 0.5 was allowed and predicting no change gives 1.28. The values were 1.0 eV off, and the worst, one each of TiO₂ and ZnO, 2.5 eV. Three changes of channel on silica were 0.95 eV off, against 0.57. Six conduction edges by internal photoemission were from 0.4 eV too low to 1.4 eV too high. These figures are from before hydrogen was tethered to the anions in the melt. The channel's gap, which the barrier for electrons subtracts, is unchecked, as are the density, the permittivity and the bonds.", "properties": {}}, "caveats": ["The barriers rest on the dipoles of the film's faces, which the potential and the assumed amount of hydrogen set, and the standard errors leave that out. The potential feels no long-range field, and nothing keeps a film unpolarised. So a stack's barriers are for the film's middle, between faces whose own can differ by 2 eV. An insulator that is grown on a sheet may meet it quite differently, and its screening of the sheet's gap isn't included.", "A stack has a gap if r²SCAN gives it over 0.3 eV at its one k-point. The others are averaged in, and the mean is unsound if they are the majority.", "By our own rule, a cell is partly crystallised if its cations' strongest Bragg peak is over half a perfect crystal's. Glassy ones have 0.15 to 0.4 of it, and some lie between.", "The hybrid's gaps of these glasses can miss those of real films by about 2 eV either way. Silica's is 9.9 eV against a measured 8.9 (Afanas'ev and Stesmans, 2000).", "The quick quench leaves defects in some films, such as molecules of water, or silicon with under four anions."], "against_photoemission": "This very pair wasn't compared. In the check's SiO₂ on monolayer MoS₂, the insulator's conduction edge over the channel's valence edge is 1.41 eV above one group's measured value. In the check's SiO₂ on multilayer MoS₂, the insulator's conduction edge over the channel's valence edge is 0.97 eV above one group's measured value. This design may miss by another amount.", "this_stack": {"electron_barrier_ev": 3.453, "hole_barrier_ev": 1.813, "r2scan_gap_at_one_k_point_ev": 2.01}, "mean_of_all_stacks": {"electron_barrier_ev": 3.335, "hole_barrier_ev": 1.93, "percent_with_a_gap": 100.0}, "partly_crystallised": false, "strongest_bragg_peak_of_the_cations": 0.188, "closest_pair_across_without_hydrogen": {"atoms": "S–O", "angstrom": 3.04}, "hydrogens_on_no_anion": 0, "oxygens_with_two_or_more_hydrogens": 0, "silicons_with_under_four_anions": 0, "quench_ps": 14.7, "structure_from_learned_potential": {"lattice_angstrom": [[11.0, 0.0, 0.0], [-5.5, 9.526, 0.0], [0.0, 0.0, 27.697]], "sites_fractional": [["Mo", 0.1539, 0.6637, 0.0551], ["S", 0.8214, 0.3309, 0.9993], ["S", 0.8202, 0.3302, 0.1114], ["Mo", 0.3198, 0.9954, 0.0546], ["S", 0.9872, 0.6638, 0.9993], ["S", 0.9875, 0.6631, 0.1115], ["Mo", 0.1533, 0.1634, 0.0557], ["S", 0.8204, 0.8301, 0.9996], ["S", 0.8197, 0.8298, 0.1119], ["Mo", 0.321, 0.4975, 0.0552], ["S", 0.9866, 0.1629, 0.9997], ["S", 0.9866, 0.1636, 0.1118], ["Mo", 0.4873, 0.8299, 0.0551], ["S", 0.154, 0.497, 0.9991], ["S", 0.1545, 0.4981, 0.1113], ["Mo", 0.4878, 0.3302, 0.0545], ["S", 0.1514, 0.9962, 0.0003], ["S", 0.1542, 0.9965, 0.1114], ["Mo", 0.6543, 0.6637, 0.0555], ["S", 0.3198, 0.3298, 0.9991], ["S", 0.3222, 0.3309, 0.111], ["Mo", 0.82, 0.9958, 0.0557], ["S", 0.4881, 0.6638, 0.9992], ["S", 0.4874, 0.6641, 0.1113], ["Mo", 0.654, 0.1631, 0.0549], ["S", 0.3206, 0.829, 0.9988], ["S", 0.3207, 0.8302, 0.1111], ["Mo", 0.8212, 0.4972, 0.0554], ["S", 0.4873, 0.1629, 0.9984], ["S", 0.4855, 0.1625, 0.1098], ["Mo", 0.9856, 0.8288, 0.0558], ["S", 0.6554, 0.4981, 0.9991], ["S", 0.654, 0.4964, 0.1112], ["Mo", 0.9874, 0.3305, 0.0555], ["S", 0.6545, 0.9962, 0.9991], ["S", 0.6531, 0.9968, 0.1114], ["O", 0.9357, 0.2451, 0.2565], ["O", 0.3561, 0.8422, 0.4361], ["O", 0.2842, 0.588, 0.5565], ["O", 0.0333, 0.8313, 0.3971], ["O", 0.7957, 0.5507, 0.3399], ["La", 0.9809, 0.4926, 0.7959], ["La", 0.8887, 0.8655, 0.6091], ["O", 0.717, 0.6635, 0.8007], ["Si", 0.6156, 0.8165, 0.5669], ["La", 0.1794, 0.81, 0.6766], ["Si", 0.5058, 0.9074, 0.4057], ["O", 0.032, 0.0578, 0.5593], ["Si", 0.0302, 0.8667, 0.4538], ["O", 0.1485, 0.9313, 0.7418], ["Si", 0.4556, 0.1325, 0.3525], ["O", 0.1541, 0.5168, 0.3863], ["Si", 0.7619, 0.662, 0.3098], ["Si", 0.2371, 0.387, 0.6527], ["O", 0.2113, 0.2158, 0.4966], ["O", 0.4981, 0.8364, 0.5379], ["O", 0.6602, 0.1935, 0.71], ["O", 0.2535, 0.8004, 0.523], ["O", 0.9491, 0.2254, 0.7289], ["O", 0.901, 0.2406, 0.6409], ["Si", 0.0465, 0.1132, 0.5053], ["O", 0.6504, 0.0073, 0.4319], ["Si", 0.3276, 0.4795, 0.7582], ["O", 0.8016, 0.6142, 0.587], ["O", 0.9352, 0.7148, 0.4781], ["Si", 0.3207, 0.916, 0.4802], ["O", 0.4855, 0.0054, 0.3652], ["Si", 0.5317, 0.6351, 0.3832], ["O", 0.3382, 0.8149, 0.6129], ["Si", 0.036, 0.2394, 0.7796], ["O", 0.991, 0.7216, 0.8179], ["O", 0.8593, 0.4581, 0.73], ["O", 0.3555, 0.0762, 0.6635], ["O", 0.5835, 0.3351, 0.4965], ["La", 0.6998, 0.5943, 0.5087], ["O", 0.3327, 0.4389, 0.7004], ["O", 0.1751, 0.3873, 0.3079], ["O", 0.8713, 0.0442, 0.3505], ["Si", 0.7389, 0.3807, 0.3408], ["O", 0.1489, 0.4653, 0.6442], ["O", 0.1425, 0.2647, 0.393], ["La", 0.6671, 0.1144, 0.79], ["O", 0.6363, 0.047, 0.2645], ["O", 0.9284, 0.4008, 0.4695], ["O", 0.5817, 0.3739, 0.7362], ["O", 0.4543, 0.8855, 0.8041], ["O", 0.1131, 0.9051, 0.6147], ["La", 0.388, 0.3244, 0.4435], ["O", 0.5811, 0.2077, 0.2076], ["O", 0.7049, 0.4135, 0.6532], ["O", 0.3228, 0.3953, 0.6037], ["O", 0.4377, 0.1449, 0.7977], ["O", 0.197, 0.358, 0.2172], ["O", 0.6978, 0.5934, 0.2566], ["O", 0.9853, 0.9885, 0.4623], ["O", 0.9489, 0.1884, 0.4971], ["Si", 0.9581, 0.1605, 0.6779], ["Si", 0.2073, 0.4159, 0.3656], ["Si", 0.338, 0.7563, 0.5603], ["O", 0.7469, 0.3409, 0.8223], ["O", 0.7255, 0.3151, 0.2873], ["O", 0.456, 0.1343, 0.2935], ["O", 0.777, 0.9595, 0.7915], ["La", 0.55, 0.0334, 0.6439], ["Si", 0.836, 0.5663, 0.6378], ["O", 0.6802, 0.9253, 0.6106], ["La", 0.2513, 0.9169, 0.8217], ["O", 0.7297, 0.2102, 0.5252], ["O", 0.8553, 0.3697, 0.372], ["Si", 0.7028, 0.3596, 0.7089], ["O", 0.8921, 0.995, 0.6811], ["O", 0.8924, 0.7005, 0.6745], ["La", 0.0069, 0.5834, 0.4138], ["O", 0.4158, 0.6478, 0.7625], ["La", 0.8661, 0.1778, 0.4102], ["O", 0.4587, 0.0663, 0.4892], ["La", 0.5877, 0.407, 0.8173], ["La", 0.3239, 0.1782, 0.7348], ["La", 0.0803, 0.0287, 0.3495], ["O", 0.7369, 0.8153, 0.5349], ["Si", 0.5746, 0.1985, 0.5222], ["Si", 0.3811, 0.7776, 0.7592], ["La", 0.7987, 0.9832, 0.2774], ["O", 0.1618, 0.4119, 0.7734], ["O", 0.1947, 0.949, 0.4715], ["O", 0.429, 0.866, 0.7092], ["Si", 0.3911, 0.5261, 0.5633], ["O", 0.2259, 0.9861, 0.891], ["O", 0.5302, 0.6528, 0.5893], ["O", 0.1264, 0.2191, 0.6609], ["O", 0.4368, 0.4799, 0.5157], ["O", 0.379, 0.4887, 0.3742], ["O", 0.5873, 0.2904, 0.3683], ["O", 0.0659, 0.1204, 0.2726], ["O", 0.9853, 0.3813, 0.5626], ["O", 0.2101, 0.7061, 0.7639], ["O", 0.0929, 0.1316, 0.7771], ["O", 0.5053, 0.7684, 0.3844], ["O", 0.5895, 0.5898, 0.4291], ["O", 0.9661, 0.531, 0.6321], ["La", 0.9115, 0.8601, 0.7547], ["Si", 0.1008, 0.2796, 0.2636], ["Si", 0.9932, 0.4028, 0.6201], ["O", 0.8896, 0.8188, 0.3039], ["O", 0.5077, 0.1583, 0.5757], ["La", 0.2715, 0.1149, 0.591], ["O", 0.6305, 0.6656, 0.3356], ["O", 0.3224, 0.1284, 0.3773], ["O", 0.9367, 0.25, 0.8195], ["O", 0.3838, 0.3959, 0.7883], ["Si", 0.5969, 0.1673, 0.2625], ["Si", 0.8979, 0.3006, 0.5151], ["H", 0.1748, 0.3059, 0.1875], ["H", 0.55, 0.2747, 0.2036], ["H", 0.9005, 0.3086, 0.262], ["H", 0.7634, 0.5988, 0.2327], ["H", 0.8211, 0.9906, 0.8227], ["H", 0.209, 0.0108, 0.9224], ["H", 0.6535, 0.7004, 0.8021], ["H", 0.9267, 0.7148, 0.8428]]}, "structure_after_r2scan": {"lattice_angstrom": [[11.0, 0.0, 0.0], [-5.5, 9.526, 0.0], [0.0, 0.0, 27.697]], "sites_fractional": [["Mo", 0.0976, 0.6459, 0.0488], ["S", 0.7638, 0.3121, 0.9923], ["S", 0.7642, 0.3123, 0.1052], ["Mo", 0.2636, 0.9788, 0.0487], ["S", 0.9307, 0.6461, 0.9925], ["S", 0.9306, 0.645, 0.1054], ["Mo", 0.0963, 0.145, 0.0491], ["S", 0.7637, 0.8123, 0.9928], ["S", 0.7631, 0.8119, 0.1056], ["Mo", 0.2639, 0.4792, 0.0487], ["S", 0.93, 0.1451, 0.9926], ["S", 0.9303, 0.1459, 0.1056], ["Mo", 0.4303, 0.8122, 0.049], ["S", 0.0973, 0.4792, 0.9923], ["S", 0.0973, 0.4791, 0.1052], ["Mo", 0.4307, 0.3115, 0.0486], ["S", 0.0956, 0.9783, 0.9932], ["S", 0.0971, 0.9787, 0.1056], ["Mo", 0.5968, 0.6453, 0.049], ["S", 0.2632, 0.3114, 0.9925], ["S", 0.2642, 0.3121, 0.1047], ["Mo", 0.7636, 0.979, 0.0492], ["S", 0.4306, 0.6458, 0.9925], ["S", 0.4301, 0.6454, 0.1053], ["Mo", 0.5971, 0.1458, 0.049], ["S", 0.2641, 0.8127, 0.9923], ["S", 0.2639, 0.8125, 0.1053], ["Mo", 0.7641, 0.4787, 0.0488], ["S", 0.4303, 0.145, 0.9922], ["S", 0.4299, 0.1451, 0.105], ["Mo", 0.9299, 0.8119, 0.0493], ["S", 0.5974, 0.4788, 0.9924], ["S", 0.5971, 0.4781, 0.1052], ["Mo", 0.9305, 0.3124, 0.0488], ["S", 0.5973, 0.979, 0.9926], ["S", 0.5968, 0.9792, 0.1055], ["O", 0.9607, 0.2554, 0.2548], ["O", 0.3729, 0.8462, 0.4386], ["O", 0.3016, 0.5963, 0.5583], ["O", 0.0473, 0.8346, 0.3979], ["O", 0.8099, 0.554, 0.3414], ["La", 0.9987, 0.4994, 0.7992], ["La", 0.9046, 0.8703, 0.6115], ["O", 0.7394, 0.6712, 0.8062], ["Si", 0.6339, 0.8255, 0.5687], ["La", 0.1992, 0.8195, 0.6796], ["Si", 0.5213, 0.9096, 0.4077], ["O", 0.0481, 0.0614, 0.5609], ["Si", 0.0449, 0.8696, 0.4546], ["O", 0.1695, 0.94, 0.746], ["Si", 0.471, 0.133, 0.3534], ["O", 0.1674, 0.5154, 0.387], ["Si", 0.773, 0.6635, 0.3114], ["Si", 0.2546, 0.3942, 0.6551], ["O", 0.2279, 0.2178, 0.4981], ["O", 0.5161, 0.8453, 0.5399], ["O", 0.6777, 0.2003, 0.7135], ["O", 0.2719, 0.811, 0.5261], ["O", 0.9693, 0.2326, 0.7308], ["O", 0.9177, 0.2447, 0.6428], ["Si", 0.0626, 0.1165, 0.5067], ["O", 0.6667, 0.0107, 0.4335], ["Si", 0.3457, 0.4871, 0.7608], ["O", 0.8171, 0.6198, 0.5898], ["O", 0.9505, 0.7178, 0.4791], ["Si", 0.3372, 0.9222, 0.482], ["O", 0.5007, 0.0057, 0.3663], ["Si", 0.5459, 0.6363, 0.3857], ["O", 0.3572, 0.8217, 0.6159], ["Si", 0.054, 0.2469, 0.7819], ["O", 0.0099, 0.7285, 0.8205], ["O", 0.8781, 0.4647, 0.7331], ["O", 0.373, 0.083, 0.666], ["O", 0.6021, 0.3418, 0.4984], ["La", 0.7152, 0.6003, 0.5112], ["O", 0.3499, 0.4456, 0.703], ["O", 0.1949, 0.3883, 0.3092], ["O", 0.8879, 0.0531, 0.3494], ["Si", 0.7535, 0.3836, 0.3411], ["O", 0.1646, 0.4706, 0.6465], ["O", 0.1559, 0.2635, 0.3941], ["La", 0.6839, 0.12, 0.7932], ["O", 0.6566, 0.0586, 0.261], ["O", 0.9446, 0.4039, 0.4706], ["O", 0.5998, 0.3804, 0.7406], ["O", 0.4698, 0.8899, 0.8085], ["O", 0.1299, 0.9124, 0.6178], ["La", 0.4059, 0.3273, 0.4457], ["O", 0.5843, 0.2128, 0.2071], ["O", 0.7205, 0.4204, 0.6571], ["O", 0.3412, 0.4039, 0.6062], ["O", 0.45, 0.1493, 0.8025], ["O", 0.2255, 0.3646, 0.219], ["O", 0.7084, 0.5902, 0.2587], ["O", 0.0007, 0.9917, 0.4636], ["O", 0.9662, 0.1928, 0.4985], ["Si", 0.9768, 0.1667, 0.6799], ["Si", 0.2227, 0.4155, 0.3672], ["Si", 0.3564, 0.765, 0.5628], ["O", 0.7631, 0.3469, 0.8254], ["O", 0.7377, 0.3224, 0.2865], ["O", 0.4704, 0.1343, 0.2943], ["O", 0.7943, 0.9651, 0.7933], ["La", 0.569, 0.0419, 0.6464], ["Si", 0.8521, 0.5716, 0.6406], ["O", 0.6987, 0.9337, 0.6125], ["La", 0.2681, 0.9221, 0.8244], ["O", 0.7464, 0.2148, 0.5266], ["O", 0.8712, 0.3719, 0.3713], ["Si", 0.7206, 0.3666, 0.7127], ["O", 0.9109, 0.001, 0.6835], ["O", 0.9098, 0.7065, 0.6773], ["La", 0.0227, 0.5858, 0.4147], ["O", 0.4341, 0.6552, 0.765], ["La", 0.882, 0.1815, 0.4117], ["O", 0.4744, 0.0741, 0.49], ["La", 0.6037, 0.414, 0.8225], ["La", 0.3435, 0.1868, 0.7375], ["La", 0.0948, 0.032, 0.3508], ["O", 0.7545, 0.8222, 0.5367], ["Si", 0.5917, 0.2039, 0.5237], ["Si", 0.4, 0.7851, 0.7623], ["La", 0.8171, 0.991, 0.276], ["O", 0.1799, 0.4196, 0.7762], ["O", 0.2097, 0.9518, 0.4718], ["O", 0.4516, 0.8773, 0.7132], ["Si", 0.4084, 0.534, 0.5653], ["O", 0.2356, 0.9802, 0.8985], ["O", 0.5476, 0.6616, 0.5911], ["O", 0.1452, 0.2256, 0.6629], ["O", 0.4531, 0.4854, 0.5179], ["O", 0.3935, 0.4892, 0.3772], ["O", 0.603, 0.2908, 0.369], ["O", 0.0841, 0.1232, 0.2721], ["O", 0.0018, 0.386, 0.5642], ["O", 0.2288, 0.7141, 0.7665], ["O", 0.1112, 0.1392, 0.7804], ["O", 0.5194, 0.7693, 0.387], ["O", 0.6059, 0.5919, 0.4312], ["O", 0.9803, 0.5343, 0.6339], ["La", 0.9284, 0.8656, 0.7566], ["Si", 0.1229, 0.2839, 0.2641], ["Si", 0.009, 0.4073, 0.6219], ["O", 0.8993, 0.8211, 0.3046], ["O", 0.5244, 0.1632, 0.5772], ["La", 0.2884, 0.1213, 0.5933], ["O", 0.6414, 0.665, 0.3373], ["O", 0.3378, 0.1294, 0.3781], ["O", 0.9534, 0.2555, 0.8217], ["O", 0.4018, 0.4042, 0.7917], ["Si", 0.6105, 0.1743, 0.2617], ["Si", 0.9148, 0.3048, 0.5167], ["H", 0.2103, 0.3179, 0.1884], ["H", 0.549, 0.2769, 0.2055], ["H", 0.9273, 0.3195, 0.2621], ["H", 0.7723, 0.5833, 0.2368], ["H", 0.8464, 0.0048, 0.8229], ["H", 0.1917, 0.0312, 0.9104], ["H", 0.6757, 0.708, 0.8078], ["H", 0.9345, 0.715, 0.8417]]}, "definitions": "The barrier for holes is the channel's valence edge less the insulator's, and that for electrons is the insulator's conduction edge less the channel's. By our own rule, the glass's valence edge passes over one filled level for every 20 anions, which in oxides usually puts it 0.2 to 0.7 eV under the highest, and with nitrogen can put it further. Its conduction edge passes over up to as many empty levels that are spread over fewer than ten atoms.", "run_times": ["r²SCAN and HSE06 on the channel in our DFT code, 2 runs (3 to 12 atoms): 8 to 30 s each on 16 vCPUs (AMD EPYC, Intel Xeon).", "melt, quench and vibrations of the glass with PET-MAD, 6 runs (112 atoms): 1,949 to 2,708 s each on 4 vCPUs (AMD EPYC).", "r²SCAN relaxation of the glass in our DFT code, 6 runs (112 atoms): 209 to 543 s each on 16 vCPUs (AMD EPYC).", "levels of the glass in our DFT code, once with HSE06 and twice with dielectric-dependent PBE0, 6 runs (112 atoms): 307 to 638 s each on 16 vCPUs (AMD EPYC).", "melt and quench of the film with PET-MAD, 16 runs (124 atoms): 899 to 2,274 s each on 4 vCPUs (AMD EPYC, Intel Xeon).", "relaxation of the sheet on the film with PET-MAD and D3, 16 runs (160 atoms): 466 to 1,308 s each on 4 vCPUs (AMD EPYC).", "r²SCAN+rVV10 relaxation of the stack in our DFT code, 16 runs (160 atoms): 60 to 204 s each on 16 vCPUs (AMD EPYC, Intel Xeon)."]}